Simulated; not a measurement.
{"formula": "TaSi2", "space_group": "I4/mmm", "property": "surface energy and work function", "of": {"face": "(1 1 0)", "termination": "TaSi2, with TaSi2 at 2.31 Å beneath it as cut"}, "method": {"name": "r²SCAN on a slab", "program": "dft", "known_error": "In our r²SCAN tests, work functions were 0.2 eV too low on average and up to 0.7 (37 faces of 16 crystals), and five elements' mean surface energies within 21% of measurement; compounds' are untested."}, "notes": ["The surface stress is rough: in our test on one face of a metal, it went from 0.8 to 1.9 N/m with the mesh and the thickness.", "The cut breaks 21.2 Ta–Si (2.69 Å), 10.6 Si–Si (2.67 Å) and 10.6 Ta–Ta (3.27 Å) bonds per nm², for the two new faces together.", "The slab is bare and stoichiometric. A learned potential (PET-OMat) chose its cut and starting positions, from which r²SCAN relaxed it. A reconstruction may have been missed, and no other thickness was tried.", "The values leave out spin–orbit coupling."], "caution": "The crystal's structure or ground state is in some doubt; see the notes after the results.", "structure": {"cell": {"a": 3.267, "c": 8.153}, "sites": [["Ta", "2a", 0, 0, 0], ["Si", "4e", 0, 0, 0.3317]], "relaxed_in": "r²SCAN", "starting_structure": "a calculated one from the Alexandria database", "slab": {"atoms": 21, "thickness_A": 16.2, "surface_cell": {"a": 4.62, "b": 4.69, "gamma": 119.5}}}, "values": {"surface_energy_J_per_m2": 2.26, "work_function_eV": 4.01, "tensile_surface_stress_averaged_over_directions_N_per_m": 2.9, "outer_atoms_move_out_from_slab_middle_A": {"Ta": -0.03, "Si": -0.04}}, "measured": ["Measured on TaSi2 (P6222): work function 4.71 eV (298 K)."], "ground_state": {"method": "r²SCAN", "program": "dft", "energy_above_hull_meV_per_atom": 82, "magnetic_order": "none"}, "notes_on_the_results": {"notes": ["The remaining notes are on the crystal's structure and ground state.", "The crystal lies 82 meV per atom above another structure of this formula, a measured one (COD 1532207) in space group P6_422."]}, "run_times": {"this_property": ["The learned potential PET-OMat, first guess at the structure, which DFT may not use (3 atoms): 10 s on 4 vCPUs (AMD EPYC).", "The learned potential PET-OMat, screening and relaxations of candidate slabs, 3 runs (at most 112 atoms): from 17 s (1 face) to 2.0 min (12 faces) on 16 vCPUs (AMD EPYC), summing to 2.7 min.", "r²SCAN relaxation in a fixed cell, 3 runs (cell with vacuum): from 12 s (12 atoms, 144 k-points, 5 steps) to 20 s (15 atoms, 144 k-points, 5 steps) on 16 vCPUs (AMD EPYC), summing to 48 s.", "r²SCAN single point, 2 runs (cell with vacuum): 16 s (21 atoms, 144 k-points) and 20 s (15 atoms, 289 k-points) on 16 vCPUs (AMD EPYC).", "r²SCAN single point, 4 runs: from 16 s (3 atoms, 4,176 k-points) to 23 s (3 atoms, 6,358 k-points) on 4 vCPUs (AMD EPYC), summing to 79 s.", "Together these used 71 vCPU-minutes.", "These runs were for 3 cuts of its faces together."]}}